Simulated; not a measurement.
{"material": "amorphous Ge₄₈Te₅₂", "family": "infrared chalcogenide glasses", "design": {"base": "Ge", "second": "Te", "second_percent": 52, "third": null, "third_percent": 0, "fourth": null, "fourth_percent": 0}, "nominal_atomic_percent": {"Ge": 48.0, "Te": 52.0}, "method": "A learned potential (a NEP) cooled 6 melts of about 100 atoms (starting temperature 1200 K) at 0.7 to 2.1 K/ps, under 0.3 GPa, and another, PET-MAD, annealed them. r²SCAN+rVV10 then relaxed each glass's atoms and volume at 0 K. The melts were cooled under a load, which was chosen to bring six trial glasses near their measured densities. So fast a quench leaves more disorder than a real glass has, and the composition may really crystallise or unmix. The cells were relaxed in r²SCAN+rVV10 at one k-point, without spin, first by VASP and then more tightly by our DFT code, which moved a cell's atoms by up to 1.08 Å. The density, the neighbours, the spectrum and HSE06's levels are our DFT code's, of the cells as it left them. The moduli, the formation energy and any dielectric constant are VASP's, of the cells as VASP had left them. A cell counts as relaxed if no force is over 0.15 eV/Å. A learned potential proposes how the ions follow a strain or a field, and directions in which it slides are pinned. That can leave one cell's modulus a fifth too high. The moduli are Voigt's averages, an upper bound. Neighbours are counted within 0.4 Å of the sum of their covalent radii but not across four-membered rings, and their means are over the atoms. The mean bond length averages each kind of bond's median. The formation energy is from the elements' crystals and molecules, whose runs had their own cutoff and k-meshes, with no correction. The electrons' responses are plain r²SCAN's. The spectrum is our DFT code's, of independent electrons on a 2×2×2 mesh, with the empty bands raised by HSE06's shift. Tauc's line is fitted where α is 100,000 to 400,000 per cm. The index is at 1550 nm, from that spectrum alone. The index leaves out the defects' absorption, below the Tauc gap or under 0.25 eV in r²SCAN. A nearly gapless cell's index can be a fifth from the others'. The gap between a cell's HSE06 levels is left out where its gap at Γ in r²SCAN+rVV10 is under 0.25 eV, as such a cell may have a lower state with spin. In plain r²SCAN the mean gap of the cells whose HSE06 gaps are given is 0.40 eV at Γ, but 0.20 eV on the spectrum's mesh, so a gap at Γ can overstate a cell's band gap.", "check_against_measurements": {"summary": "Against measurements on chalcogenide films and glasses, this method's mean error, and its root-mean-square error in a change, were: density 3% low and 4% (32 cases, and 1 with no value); Young's modulus 14% low and 20% (32 cases); index 7% high and 11% (18 cases); dielectric constant κ 4% high and 24% (8 cases, and 2 with no value); Tauc gap 22% low and 29% (27 cases). Over amorphous materials of all sorts, they were 1% high and 2% for 50 bond lengths, and 1% high and 13% for 53 coordination numbers. Between like materials the Tauc gap did no better than predicting no change. There were too few cases to judge dielectric constant κ. No formation energy or thermal conductivity was compared. The check didn't have our DFT code's relaxation, spectra and levels, so the errors with those are untested.", "properties": {"density": {"bar": "met", "least_change_taken_as_resolved": "10%"}, "Young's modulus": {"bar": "missed, with an error in a change of 20%, against a bar of 13% and 44% for predicting no change", "least_change_taken_as_resolved": "22%"}, "refractive index": {"bar": "missed, with an error in a change of 11%, against a bar of 3.5% and 22% for predicting no change", "least_change_taken_as_resolved": "13%"}, "mean bond length": {"bar": "missed, with an error in a change of 2.7% among films, against a bar of 2% and 22% for predicting no change", "least_change_taken_as_resolved": "4%"}, "mean coordination number": {"bar": "missed, with an error in a change of 13% (15% among films), against a bar of 10% and 69% for predicting no change", "least_change_taken_as_resolved": "17%"}}, "failed": {"Tauc gap, between like materials": "an error in a change of 29%, against a bar of 9% and 24% for predicting no change"}}, "density_g_per_cm3": {"mean": 5.578, "standard_error": 0.052, "cells": 6}, "youngs_modulus_gpa": null, "refractive_index": {"mean": 4.683, "standard_error": 0.045, "cells": 6}, "mean_coordination": {"mean": 2.977, "standard_error": 0.016, "cells": 6}, "mean_bond_length_angstrom": {"mean": 2.705, "standard_error": 0.009, "cells": 6}, "formation_energy_ev_per_atom": {"mean": 0.061, "standard_error": 0.003, "cells": 6}, "reuss_lower_bound_on_youngs_modulus_gpa": null, "neighbours": {"Ge": {"Ge": {"number": 0.847, "median_distance_angstrom": 2.555}, "Te": {"number": 2.656, "median_distance_angstrom": 2.728}}, "Te": {"Ge": {"number": 2.452, "median_distance_angstrom": 2.728}, "Te": {"number": 0.038, "median_distance_angstrom": 2.908}}}, "each_cells_hse06_gap_between_levels_at_gamma_ev": [0.798, null, 0.417, 0.422, 0.706, null], "hse06_shift_of_the_spectrum_ev": 0.228, "each_cells_refractive_index": [4.757, 4.701, 4.859, 4.63, 4.719, 4.628], "notes_on_the_results": {"why_null": "Values of youngs_modulus_gpa and reuss_lower_bound_on_youngs_modulus_gpa that aren't known to be sound are left out.", "remarks": ["3 of the 6 melts showed Bragg peaks at first, and ended amorphous only when cooled again, faster.", "Cell 2 gave no response to a field. As VASP had left it, its gap in r²SCAN is under 0.25 eV, which is too narrow for a finite field.", "Cell 3 gave no response to a field. As VASP had left it, its gap in r²SCAN is under 0.25 eV, which is too narrow for a finite field.", "Cell 4 gave no response to a field. As VASP had left it, its gap in r²SCAN is under 0.25 eV, which is too narrow for a finite field.", "HSE06's highest filled and lowest empty levels at Γ may be a defect's.", "HSE06's shift is how much further apart it puts the six levels on each side of the gap, on average, than r²SCAN does.", "No Tauc gap is given, since the fitted line ends below the cells' lowest transitions.", "The cells that have a spectrum have a mean density of 5.578 g/cm³.", "These cells' mean spectrum absorbs at the index's wavelength (α is about 100,000 cm⁻¹), so that figure is the real part."]}, "run_times": ["melt and quench on a learned NEP in LAMMPS, and an anneal on PET-MAD-S 1.6, 6 runs (100 atoms): 941 to 1,327 s each on 4 vCPUs (AMD EPYC).", "r²SCAN+rVV10 relaxation in our DFT code, 6 runs (100 atoms): 84 to 244 s each on 8 vCPUs (AMD EPYC).", "r²SCAN optical spectrum and HSE06 levels in our DFT code, 6 runs (100 atoms): 118 to 364 s each on 16 vCPUs (AMD EPYC, Intel Xeon)."]}